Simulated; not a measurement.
{"formula": "CuV5O12", "space_group": "C2", "property": "band gap", "method": {"name": "HSE06, without phonons or spin–orbit coupling", "program": "dft", "known_error": "In our tests on seven magnetic oxides of Ti or V, HSE06's gap was 0.9 to 2.2 eV wider than the measured one."}, "notes": ["The least direct gap is taken within one spin.", "HSE06's band edges were sought on its k-mesh, at points where the ground state's bands lie at or near their edges, and where its own levels pointed to a narrower gap. So a place that symmetry doesn't fix is usually taken from those bands, and is only rough.", "HSE06 can hold up moments and open a false gap in a compound that is really a metal, as many with one d electron or a mixed valence are.", "Coordinates of k are in the reciprocal axes of the conventional cell.", "The remaining notes are on the crystal's structure and ground state.", "r²SCAN binds monovalent Cu in oxides too weakly against divalent Cu and the metal, by about 0.1 eV for each Cu atom in our test against measurement. So it makes Cu₂O unstable against CuO and Cu, though the real one is stable.", "r²SCAN+U can choose the wrong magnetic order, or give one to a crystal that really has none."], "values": {"band_gap_eV": 1.25, "gap_type": "indirect, but nearly direct", "valence_top_at": "zone-boundary point k = (1, 0, −0.5)", "conduction_bottom_at": "zone-boundary point k = (1, 0, 0)", "least_direct_gap_eV": 1.27, "least_direct_gap_at": "near k = (0.21, 0.79, −0.39)", "sizes_of_the_largest_moments_within_atomic_spheres_μB": {"V": 1.47}}, "structure": {"cell": {"a": 9.858, "b": 8.831, "c": 5.806, "beta": 109.63}, "sites": [["Cu", "2a", 0, 0.9966, 0], ["V", "2b", 0, 0.8258, 0.5], ["V", "4c", 0.1978, 0.4965, 0.4838], ["V", "4c", 0.2063, 0.3143, 0.9979], ["O", "4c", 0.1119, 0.8308, 0.8728], ["O", "4c", 0.121, 0.9877, 0.4283], ["O", "4c", 0.1305, 0.4122, 0.1954], ["O", "4c", 0.1357, 0.6752, 0.4658], ["O", "4c", 0.1457, 0.3914, 0.6949], ["O", "4c", 0.1551, 0.1371, 0.987]], "relaxed_in": "r²SCAN+U (U = 1 eV on V)", "starting_structure": "a calculated one from the Materials Project"}, "ground_state": {"method": "r²SCAN+U", "program": "dft", "energy_above_hull_meV_per_atom": 23, "band_gap_eV": 0.21, "magnetic_order": "ferromagnetic"}, "notes_on_the_results": {"notes": ["Both edges belong to the majority spin.", "The remaining notes are on the crystal's structure and ground state.", "The crystal's relaxation began in space group C2 with 36 atoms in the primitive cell, and ended within 0.03 Å of a smaller cell in that group."]}, "run_times": {"this_property": ["HSE06 single point with band energies, 3 runs (18 atoms, 36 k-points, spin-polarised): from 2.6 min (bands at 6 k-points) to 3.9 min (bands at 14 k-points) on 16 vCPUs (AMD EPYC), summing to 10 min."]}}